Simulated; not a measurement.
{"formula": "Ni3VO4(AsO4)", "space_group": "C2/m", "property": "electronic permittivity and Born charges", "method": {"name": "HSE06 perturbation theory, with the ions held, on the structure from r²SCAN+U (U = 2.4 eV on Ni and 1 eV on V), in its magnetic order and averaged over that order's domains", "program": "dft", "known_error": "In our tests of HSE06 on 15 magnetic insulators, beside four in which it gave no value or didn't finish, the electronic permittivity was typically 6% from the measured one, and no crystal's mean error was much over 10%, except in two compounds of Eu, whose values were 20 and 51% too high."}, "notes": ["The indices and the reflectance, at normal incidence, hold well below the gap and above the vibrations, and the polarisability is by Clausius and Mossotti's relation. A single permittivity is a mean over directions, and the single index and the reflectance follow from the mean electronic permittivity. The principal indices are listed lowest first, and the birefringence is their spread.", "Tensors have x along a and y in the plane of a and b, and a Born tensor is that of the atom at its site's listed position, with a row for each direction of the field. An element's sites are numbered in the structure's order.", "The structure's stability wasn't tested in HSE06.", "The remaining notes are on the crystal's structure and ground state.", "In our tests on oxides of divalent Mn or Ni, the gap in r²SCAN with a U was mostly too narrow, by up to 1.8 eV.", "r²SCAN+U can choose the wrong magnetic order, or give one to a crystal that really has none."], "values": {"electronic_permittivity": 4.27, "refractive_index": 2.07, "principal_refractive_indices": [2.054, 2.061, 2.083], "birefringence": 0.029, "reflectance_below_the_gap": 0.121, "electronic_polarisability_Å3_per_formula_unit": 17.2, "electronic_permittivity_tensor": [[4.29, 0, 0.06], [0, 4.25, 0], [0.06, 0, 4.27]], "born_charges_e": [{"site": "Ni1", "mean": 2.44, "tensor": [[1.8, 0, 0.16], [0, 3.27, 0], [0.59, 0, 2.25]]}, {"site": "Ni2", "mean": 2.34, "tensor": [[1.76, 0, -0.32], [0, 2.81, 0], [-0.27, 0, 2.45]]}, {"site": "Ni3", "mean": 2.32, "tensor": [[2.55, -0.14, 0.05], [0.03, 2.06, 0.47], [-0.01, -0.01, 2.34]]}, {"site": "V", "mean": 4.16, "tensor": [[4.46, 0, 0.24], [0, 3.97, 0], [-0.12, 0, 4.04]]}, {"site": "As", "mean": 3.89, "tensor": [[3.97, 0, -0.09], [0, 3.64, 0], [0.2, 0, 4.05]]}, {"site": "O1", "mean": -2.0, "tensor": [[-2.32, 0, -0.66], [0, -1.56, 0], [-0.87, 0, -2.13]]}, {"site": "O2", "mean": -1.79, "tensor": [[-2.47, 0, 0.58], [0, -1.55, 0], [0.68, 0, -1.34]]}, {"site": "O3", "mean": -1.94, "tensor": [[-3.3, 0, -1.25], [0, -1.16, 0], [-1.1, 0, -1.35]]}, {"site": "O4", "mean": -2.11, "tensor": [[-2.83, 0, 1.26], [0, -1.17, 0], [1.29, 0, -2.33]]}, {"site": "O5", "mean": -1.81, "tensor": [[-0.93, -0.33, -0.04], [-0.3, -2.63, -1.31], [-0.15, -1.15, -1.87]]}, {"site": "O6", "mean": -1.8, "tensor": [[-1.26, 0.29, -0.01], [0.24, -2.03, -0.61], [0.04, -0.56, -2.12]]}]}, "structure": {"cell": {"a": 11.34, "b": 5.923, "c": 8.205, "beta": 89.98}, "sites": [["Ni", "2a", 0, 0, 0], ["Ni", "2d", 0, 0.5, 0.5], ["Ni", "8j", 0.1319, 0.2493, 0.7473], ["V", "4i", 0.377, 0, 0.8823], ["As", "4i", 0.1251, 0, 0.383], ["O", "4i", 0.0036, 0, 0.2509], ["O", "4i", 0.247, 0, 0.2647], ["O", "4i", 0.2493, 0, 0.771], ["O", "4i", 0.4987, 0, 0.2536], ["O", "8j", 0.1181, 0.2659, 0.9977], ["O", "8j", 0.1212, 0.2363, 0.4981]], "relaxed_in": "r²SCAN+U (U = 2.4 eV on Ni and 1 eV on V)", "starting_structure": "a calculated one from the Materials Project"}, "ground_state": {"method": "r²SCAN+U", "program": "dft", "energy_above_hull_meV_per_atom": 0, "magnetic_order": "antiferromagnetic"}, "run_times": {"this_property": ["HSE06 single point (52 atoms, 12 k-points, spin-polarised): 2.2 min on 16 vCPUs (Intel Xeon).", "HSE06 DFPT permittivity and Born charges with their ground state (52 atoms, 12 k-points, further k-points of its own for the field's response, spin-polarised): 16 min on 32 vCPUs (AMD EPYC).", "Together these used 9.0 vCPU-hours."]}}